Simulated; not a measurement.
{"material": "amorphous Zn₀.₈B₀.₂O₁.₁ on Si", "family": "amorphous insulators on silicon, germanium and other cubic channels", "design": {"channel": "Si", "host": "Zn", "guest": "B", "share": 0.2, "nitrogen": 0}, "what": "one periodic stack of amorphous Zn₀.₈B₀.₂O₁.₁ and Si(001), with two interfaces", "formula": "Zn56B14O93Si88", "method": "A stack is periodic, with two abrupt interfaces on Si(001), and has no native oxide, interlayer, hydrogen or fixed charge. The insulator has just enough extra anions to take the electrons of the faces' cut bonds. The insulator was melted and quenched between the faces by the learned potential PET-MAD, with every mass set to 25 u, under restraints that keep the channel whole, its back bonds free of anions, the anions apart and the film unpolarised. Then r²SCAN relaxed it for up to about eight steps at one k-point, with the channel's inner planes held, and lined up the two sides by the potentials at their atoms. The insulator's edges are medians over 6 cells of the glass alone, which PET-MAD quenched and r²SCAN relaxed. They are from PBE0 with 1/ε∞ of exact exchange, in one snapshot of PET-MAD's zero-point and 300 K vibrations. The channel's edges are HSE06's at r²SCAN's lattice, with the valence edge raised as spin–orbit coupling raises r²SCAN's. The code is our DFT code, but for the channel's lattice and spin–orbit shift and the glass's ε∞, which are VASP's.", "check_against_measurements": {"summary": "This method failed its check, against internal photoemission from one group on 12 channels and photoemission from seven groups on silicon. Between channels, a change in the insulator's conduction edge over the channel's valence edge was 0.68 eV off (root mean square), where 0.5 was allowed and predicting no change gives 0.70. A change of insulator was 0.69 eV off for electrons, against 0.64, and 0.87 for holes, against 0.92. Without silica, both were about twice as far off as predicting no change. Against internal photoemission, the conduction edges of insulators other than silica lay 0.5 eV too low on silicon, on average, and 0.5 eV too high on germanium. Barriers for holes were 0.7 eV too high on average, and Al₂O₃'s and HfO₂'s on silicon 0.9 to 2.3 eV too high. Nine of the alloy channels weren't compared, SiGe among them. The channel's gap, which the barrier for electrons subtracts, is unchecked, as are the density, the permittivity and the bonds.", "properties": {}}, "caveats": ["The potential feels no long-range field, and it sets where the ions near the interface end up, and so the interface's dipole. Melting eight pairs again in r²SCAN moved their mean barriers by up to 0.7 eV, and the standard errors leave that out.", "A stack has a gap if r²SCAN gives it over 0.3 eV at its one k-point. The others are averaged in, and the mean is unsound if they are the majority.", "By our own rule, a cell is partly crystallised if its cations' strongest Bragg peak is over half a perfect crystal's. Glassy ones have 0.15 to 0.4 of it, and some lie between.", "The hybrid's gaps of these glasses can miss those of real films by about 2 eV either way. Silica's is 9.9 eV against a measured 8.9 (Afanas'ev and Stesmans, 2000)."], "this_stack": {"electron_barrier_ev": 0.24, "hole_barrier_ev": 2.847, "r2scan_gap_at_one_k_point_ev": 0.736}, "mean_of_all_stacks": {"electron_barrier_ev": null, "hole_barrier_ev": null, "percent_with_a_gap": 40.0}, "partly_crystallised": false, "strongest_bragg_peak_of_the_cations": 0.286, "mean_atom_of_the_channel_faces": {"bonds_to_insulator_anions": 2.0, "bonds_to_insulator_cations": 0.0, "bonds_along_the_face": 0.0, "share_with_under_four_bonds": 0.0}, "largest_force_left_ev_angstrom": 0.597, "quench_ps": 15.6, "structure_from_learned_potential": {"lattice_angstrom": [[10.88, 0.0, 0.0], [0.0, 10.88, 0.0], [0.0, 0.0, 32.109]], "sites_fractional": [["Si", 0.9821, 0.9822, 0.4161], ["Si", 0.2602, 0.2746, 0.4283], ["Si", 0.0214, 0.5123, 0.4232], ["Si", 0.2302, 0.7218, 0.4255], ["Si", 0.523, 0.012, 0.4246], ["Si", 0.729, 0.2204, 0.4234], ["Si", 0.4846, 0.4677, 0.4301], ["Si", 0.7747, 0.7735, 0.4223], ["Si", 0.127, 0.3726, 0.3808], ["Si", 0.3693, 0.1223, 0.3871], ["Si", 0.1285, 0.866, 0.3807], ["Si", 0.3813, 0.6181, 0.3859], ["Si", 0.6221, 0.3684, 0.3835], ["Si", 0.8694, 0.1227, 0.3777], ["Si", 0.6266, 0.8739, 0.3805], ["Si", 0.875, 0.621, 0.3827], ["Si", 0.9994, 0.2503, 0.3387], ["Si", 0.2507, 0.9997, 0.3407], ["Si", 0.9985, 0.7459, 0.3387], ["Si", 0.2534, 0.5012, 0.3398], ["Si", 0.4945, 0.2458, 0.3408], ["Si", 0.7464, 0.9975, 0.3367], ["Si", 0.498, 0.7464, 0.3406], ["Si", 0.7469, 0.4969, 0.3408], ["Si", 0.125, 0.125, 0.2965], ["Si", 0.375, 0.375, 0.2965], ["Si", 0.125, 0.625, 0.2965], ["Si", 0.375, 0.875, 0.2965], ["Si", 0.625, 0.125, 0.2965], ["Si", 0.875, 0.375, 0.2965], ["Si", 0.625, 0.625, 0.2965], ["Si", 0.875, 0.875, 0.2965], ["Si", 0.0, 0.0, 0.2541], ["Si", 0.25, 0.25, 0.2541], ["Si", 0.0, 0.5, 0.2541], ["Si", 0.25, 0.75, 0.2541], ["Si", 0.5, 0.0, 0.2541], ["Si", 0.75, 0.25, 0.2541], ["Si", 0.5, 0.5, 0.2541], ["Si", 0.75, 0.75, 0.2541], ["Si", 0.125, 0.375, 0.2118], ["Si", 0.375, 0.125, 0.2118], ["Si", 0.125, 0.875, 0.2118], ["Si", 0.375, 0.625, 0.2118], ["Si", 0.625, 0.375, 0.2118], ["Si", 0.875, 0.125, 0.2118], ["Si", 0.625, 0.875, 0.2118], ["Si", 0.875, 0.625, 0.2118], ["Si", 0.0, 0.25, 0.1694], ["Si", 0.25, 0.0, 0.1694], ["Si", 0.0, 0.75, 0.1694], ["Si", 0.25, 0.5, 0.1694], ["Si", 0.5, 0.25, 0.1694], ["Si", 0.75, 0.0, 0.1694], ["Si", 0.5, 0.75, 0.1694], ["Si", 0.75, 0.5, 0.1694], ["Si", 0.125, 0.125, 0.1271], ["Si", 0.375, 0.375, 0.1271], ["Si", 0.125, 0.625, 0.1271], ["Si", 0.375, 0.875, 0.1271], ["Si", 0.625, 0.125, 0.1271], ["Si", 0.875, 0.375, 0.1271], ["Si", 0.625, 0.625, 0.1271], ["Si", 0.875, 0.875, 0.1271], ["Si", 0.9972, 0.0029, 0.0859], ["Si", 0.2563, 0.2456, 0.0852], ["Si", 0.9962, 0.5052, 0.085], ["Si", 0.2491, 0.7527, 0.0832], ["Si", 0.4994, 0.0014, 0.0825], ["Si", 0.7467, 0.2547, 0.0824], ["Si", 0.5041, 0.4997, 0.0828], ["Si", 0.7497, 0.7519, 0.0849], ["Si", 0.1278, 0.3771, 0.0482], ["Si", 0.3801, 0.1273, 0.0376], ["Si", 0.121, 0.8837, 0.0427], ["Si", 0.3796, 0.63, 0.0411], ["Si", 0.6339, 0.3832, 0.0354], ["Si", 0.8779, 0.1296, 0.0427], ["Si", 0.6272, 0.8756, 0.0411], ["Si", 0.8801, 0.638, 0.0412], ["Si", 0.0288, 0.2384, 0.0045], ["Si", 0.2256, 0.0213, 0.999], ["Si", 0.9793, 0.7871, 0.9972], ["Si", 0.2579, 0.4877, 0.0048], ["Si", 0.4731, 0.2874, 0.995], ["Si", 0.7673, 0.9909, 0.0012], ["Si", 0.5299, 0.7282, 0.998], ["Si", 0.7525, 0.5353, 0.9937], ["O", 0.2277, 0.9589, 0.5412], ["O", 0.6289, 0.2692, 0.7066], ["Zn", 0.319, 0.9812, 0.5934], ["B", 0.1416, 0.7906, 0.7662], ["Zn", 0.8093, 0.0671, 0.5364], ["Zn", 0.5736, 0.8682, 0.8614], ["O", 0.5015, 0.7503, 0.7024], ["O", 0.9387, 0.6376, 0.8663], ["O", 0.0251, 0.5692, 0.5261], ["O", 0.7555, 0.7867, 0.6634], ["Zn", 0.9727, 0.2375, 0.4772], ["Zn", 0.2008, 0.829, 0.6786], ["O", 0.7376, 0.9194, 0.5257], ["B", 0.7789, 0.2465, 0.5969], ["O", 0.4866, 0.9393, 0.4671], ["O", 0.5264, 0.257, 0.7916], ["Zn", 0.853, 0.9926, 0.9196], ["O", 0.9661, 0.1351, 0.5269], ["O", 0.2443, 0.6543, 0.6643], ["Zn", 0.7663, 0.9572, 0.6723], ["Zn", 0.1543, 0.7058, 0.5088], ["Zn", 0.8579, 0.8113, 0.5053], ["O", 0.3752, 0.2045, 0.7036], ["Zn", 0.1889, 0.7039, 0.9341], ["B", 0.0324, 0.4803, 0.775], ["Zn", 0.6649, 0.1668, 0.8184], ["O", 0.0309, 0.7352, 0.9537], ["O", 0.5111, 0.7264, 0.537], ["B", 0.4857, 0.361, 0.9089], ["O", 0.8858, 0.901, 0.8174], ["O", 0.386, 0.7712, 0.5977], ["O", 0.1257, 0.5199, 0.7495], ["Zn", 0.4718, 0.548, 0.5308], ["O", 0.6254, 0.1179, 0.4364], ["B", 0.1015, 0.0365, 0.8854], ["O", 0.0545, 0.0082, 0.6018], ["Zn", 0.6551, 0.9152, 0.7583], ["O", 0.804, 0.4133, 0.8659], ["O", 0.6983, 0.5104, 0.7101], ["O", 0.7603, 0.9092, 0.8789], ["O", 0.7999, 0.2543, 0.7912], ["O", 0.8728, 0.8914, 0.9823], ["O", 0.0012, 0.0729, 0.9082], ["Zn", 0.5566, 0.0807, 0.5949], ["Zn", 0.3921, 0.8881, 0.7701], ["O", 0.7303, 0.7317, 0.4685], ["O", 0.7832, 0.0152, 0.7316], ["O", 0.1051, 0.4119, 0.8957], ["O", 0.3349, 0.5123, 0.8275], ["Zn", 0.4141, 0.1488, 0.7622], ["Zn", 0.1662, 0.0266, 0.8114], ["Zn", 0.9014, 0.7124, 0.6433], ["O", 0.3378, 0.0479, 0.8058], ["O", 0.1912, 0.1286, 0.8823], ["O", 0.7197, 0.0522, 0.9574], ["Zn", 0.4851, 0.6342, 0.9087], ["B", 0.4605, 0.8046, 0.566], ["O", 0.7885, 0.2696, 0.467], ["O", 0.486, 0.7719, 0.9524], ["Zn", 0.9628, 0.2111, 0.665], ["O", 0.9126, 0.5248, 0.7727], ["O", 0.6325, 0.6232, 0.9848], ["O", 0.7158, 0.7451, 0.7627], ["O", 0.3507, 0.172, 0.5006], ["O", 0.3348, 0.4953, 0.5617], ["O", 0.0526, 0.0886, 0.7743], ["Zn", 0.3677, 0.1215, 0.8623], ["Zn", 0.6684, 0.6873, 0.7025], ["O", 0.193, 0.2521, 0.5469], ["Zn", 0.6635, 0.4004, 0.6667], ["O", 0.714, 0.3511, 0.6103], ["O", 0.4175, 0.4716, 0.918], ["O", 0.1134, 0.9321, 0.8624], ["O", 0.2417, 0.8209, 0.7413], ["Zn", 0.9333, 0.9665, 0.7604], ["Zn", 0.9778, 0.2426, 0.7764], ["O", 0.2583, 0.9446, 0.9581], ["Zn", 0.3339, 0.3257, 0.581], ["O", 0.0246, 0.8091, 0.7508], ["O", 0.8823, 0.8786, 0.4342], ["Zn", 0.5985, 0.1197, 0.9185], ["B", 0.2429, 0.2266, 0.5088], ["O", 0.3667, 0.3763, 0.4384], ["Zn", 0.9875, 0.4713, 0.8554], ["O", 0.4651, 0.7859, 0.8142], ["Zn", 0.8773, 0.4568, 0.7066], ["O", 0.6783, 0.9832, 0.8169], ["Zn", 0.3998, 0.365, 0.6764], ["O", 0.9772, 0.4448, 0.4672], ["O", 0.3095, 0.9549, 0.6551], ["B", 0.7086, 0.3389, 0.8803], ["Zn", 0.8846, 0.6958, 0.7473], ["O", 0.8295, 0.5288, 0.9495], ["O", 0.3544, 0.378, 0.9925], ["O", 0.9268, 0.6339, 0.5912], ["O", 0.0222, 0.8324, 0.518], ["Zn", 0.0075, 0.7873, 0.8447], ["O", 0.504, 0.9944, 0.738], ["Zn", 0.5749, 0.4046, 0.747], ["Zn", 0.0111, 0.4903, 0.9469], ["Zn", 0.5368, 0.1242, 0.692], ["O", 0.9887, 0.3114, 0.9624], ["O", 0.5805, 0.4077, 0.554], ["O", 0.6229, 0.6839, 0.8727], ["Zn", 0.375, 0.9991, 0.5093], ["Zn", 0.2921, 0.6135, 0.6033], ["O", 0.9136, 0.2865, 0.7164], ["O", 0.1384, 0.6808, 0.5729], ["Zn", 0.6021, 0.8354, 0.4999], ["Zn", 0.0528, 0.1808, 0.5792], ["Zn", 0.381, 0.888, 0.9221], ["B", 0.938, 0.4937, 0.5067], ["O", 0.1345, 0.2194, 0.6416], ["Zn", 0.2743, 0.4393, 0.8821], ["O", 0.1749, 0.2636, 0.4721], ["Zn", 0.6877, 0.3985, 0.5027], ["O", 0.521, 0.4219, 0.6281], ["O", 0.481, 0.9342, 0.5606], ["O", 0.4072, 0.4732, 0.7267], ["O", 0.3157, 0.7261, 0.8952], ["O", 0.7043, 0.2121, 0.8782], ["O", 0.4154, 0.295, 0.8758], ["O", 0.5076, 0.2665, 0.9448], ["O", 0.6069, 0.4026, 0.8939], ["O", 0.0599, 0.4154, 0.6604], ["O", 0.1201, 0.6191, 0.4372], ["O", 0.2682, 0.3918, 0.6378], ["B", 0.5977, 0.3945, 0.595], ["Zn", 0.289, 0.1342, 0.6559], ["Zn", 0.7794, 0.4289, 0.8028], ["Zn", 0.2859, 0.4874, 0.7713], ["O", 0.1305, 0.1362, 0.9873], ["Zn", 0.4756, 0.8914, 0.67], ["O", 0.937, 0.6179, 0.6941], ["Zn", 0.0818, 0.0008, 0.5075], ["O", 0.0431, 0.8433, 0.6479], ["Zn", 0.0808, 0.2417, 0.9149], ["B", 0.782, 0.9324, 0.8375], ["O", 0.2718, 0.7649, 0.4712], ["Zn", 0.7773, 0.6057, 0.891], ["Zn", 0.7671, 0.1922, 0.7341], ["Zn", 0.3145, 0.701, 0.8345], ["O", 0.5993, 0.0132, 0.6507], ["Zn", 0.3864, 0.6283, 0.6977], ["Zn", 0.105, 0.8563, 0.5759], ["O", 0.1587, 0.7501, 0.8065], ["O", 0.7108, 0.1608, 0.5753], ["O", 0.0395, 0.0661, 0.4529], ["O", 0.5491, 0.4943, 0.4751], ["Zn", 0.1054, 0.5682, 0.6863], ["O", 0.9325, 0.0305, 0.6635], ["O", 0.8974, 0.2375, 0.6077], ["O", 0.8336, 0.4658, 0.5237], ["O", 0.0535, 0.3893, 0.8042], ["B", 0.022, 0.6243, 0.5668], ["Zn", 0.4852, 0.3977, 0.8285], ["O", 0.4835, 0.0043, 0.8912], ["B", 0.0086, 0.9636, 0.6387], ["O", 0.6137, 0.4952, 0.7995], ["Zn", 0.6085, 0.6712, 0.8069], ["B", 0.1534, 0.3467, 0.6468], ["O", 0.1792, 0.5439, 0.9661], ["O", 0.394, 0.1595, 0.6036]]}, "structure_after_r2scan": {"lattice_angstrom": [[10.88, 0.0, 0.0], [0.0, 10.88, 0.0], [0.0, 0.0, 32.109]], "sites_fractional": [["Si", 0.9798, 0.9816, 0.4155], ["Si", 0.2629, 0.2733, 0.4288], ["Si", 0.0262, 0.5147, 0.423], ["Si", 0.2267, 0.7281, 0.4229], ["Si", 0.529, 0.0146, 0.4245], ["Si", 0.7299, 0.2245, 0.4238], ["Si", 0.4826, 0.469, 0.4281], ["Si", 0.7727, 0.7774, 0.4217], ["Si", 0.1292, 0.3725, 0.3816], ["Si", 0.3713, 0.122, 0.3879], ["Si", 0.1253, 0.8687, 0.379], ["Si", 0.3799, 0.6205, 0.3858], ["Si", 0.6215, 0.369, 0.3829], ["Si", 0.8698, 0.1259, 0.3783], ["Si", 0.6279, 0.8772, 0.3795], ["Si", 0.8747, 0.6217, 0.3839], ["Si", 0.0004, 0.2514, 0.3388], ["Si", 0.2521, 0.001, 0.3403], ["Si", 0.9968, 0.7446, 0.3382], ["Si", 0.2534, 0.5016, 0.3396], ["Si", 0.4947, 0.2452, 0.3405], ["Si", 0.7486, 0.9998, 0.3364], ["Si", 0.4986, 0.7478, 0.3402], ["Si", 0.748, 0.4974, 0.3406], ["Si", 0.125, 0.125, 0.2965], ["Si", 0.375, 0.375, 0.2965], ["Si", 0.125, 0.625, 0.2965], ["Si", 0.375, 0.875, 0.2965], ["Si", 0.625, 0.125, 0.2965], ["Si", 0.875, 0.375, 0.2965], ["Si", 0.625, 0.625, 0.2965], ["Si", 0.875, 0.875, 0.2965], ["Si", 0.0, 0.0, 0.2541], ["Si", 0.25, 0.25, 0.2541], ["Si", 0.0, 0.5, 0.2541], ["Si", 0.25, 0.75, 0.2541], ["Si", 0.5, 0.0, 0.2541], ["Si", 0.75, 0.25, 0.2541], ["Si", 0.5, 0.5, 0.2541], ["Si", 0.75, 0.75, 0.2541], ["Si", 0.125, 0.375, 0.2118], ["Si", 0.375, 0.125, 0.2118], ["Si", 0.125, 0.875, 0.2118], ["Si", 0.375, 0.625, 0.2118], ["Si", 0.625, 0.375, 0.2118], ["Si", 0.875, 0.125, 0.2118], ["Si", 0.625, 0.875, 0.2118], ["Si", 0.875, 0.625, 0.2118], ["Si", 0.0, 0.25, 0.1694], ["Si", 0.25, 0.0, 0.1694], ["Si", 0.0, 0.75, 0.1694], ["Si", 0.25, 0.5, 0.1694], ["Si", 0.5, 0.25, 0.1694], ["Si", 0.75, 0.0, 0.1694], ["Si", 0.5, 0.75, 0.1694], ["Si", 0.75, 0.5, 0.1694], ["Si", 0.125, 0.125, 0.1271], ["Si", 0.375, 0.375, 0.1271], ["Si", 0.125, 0.625, 0.1271], ["Si", 0.375, 0.875, 0.1271], ["Si", 0.625, 0.125, 0.1271], ["Si", 0.875, 0.375, 0.1271], ["Si", 0.625, 0.625, 0.1271], ["Si", 0.875, 0.875, 0.1271], ["Si", 0.9973, 0.0017, 0.0863], ["Si", 0.2557, 0.2454, 0.0853], ["Si", 0.9963, 0.5046, 0.0854], ["Si", 0.2493, 0.7519, 0.0834], ["Si", 0.4986, 0.0011, 0.0832], ["Si", 0.7458, 0.2545, 0.0828], ["Si", 0.5035, 0.4993, 0.0828], ["Si", 0.7501, 0.7507, 0.085], ["Si", 0.1251, 0.3755, 0.0484], ["Si", 0.3777, 0.1245, 0.038], ["Si", 0.1203, 0.8814, 0.0432], ["Si", 0.3771, 0.6278, 0.0409], ["Si", 0.6314, 0.3812, 0.0352], ["Si", 0.8753, 0.1273, 0.0436], ["Si", 0.624, 0.8733, 0.042], ["Si", 0.8799, 0.6346, 0.0412], ["Si", 0.0255, 0.2345, 0.0057], ["Si", 0.2226, 0.0192, 0.9997], ["Si", 0.9789, 0.7843, 0.9983], ["Si", 0.2546, 0.4851, 0.0048], ["Si", 0.4687, 0.2847, 0.9967], ["Si", 0.7641, 0.9882, 0.0029], ["Si", 0.5287, 0.7254, 0.9988], ["Si", 0.7502, 0.5328, 0.9945], ["O", 0.2112, 0.9326, 0.5396], ["O", 0.6047, 0.243, 0.7038], ["Zn", 0.3212, 0.0302, 0.5714], ["B", 0.1324, 0.7656, 0.7657], ["Zn", 0.8119, 0.0358, 0.5438], ["Zn", 0.5645, 0.8607, 0.8609], ["O", 0.48, 0.7367, 0.7047], ["O", 0.9325, 0.6269, 0.8659], ["O", 0.0491, 0.5456, 0.5293], ["O", 0.7467, 0.7632, 0.6653], ["Zn", 0.9702, 0.2209, 0.4768], ["Zn", 0.1863, 0.8084, 0.6771], ["O", 0.7387, 0.8868, 0.5351], ["B", 0.7831, 0.2361, 0.5976], ["O", 0.4905, 0.9334, 0.4652], ["O", 0.5163, 0.2462, 0.7907], ["Zn", 0.853, 0.9671, 0.9235], ["O", 0.9553, 0.1207, 0.5268], ["O", 0.234, 0.6324, 0.6627], ["Zn", 0.7562, 0.9352, 0.6744], ["Zn", 0.1528, 0.7032, 0.5082], ["Zn", 0.8421, 0.7626, 0.5105], ["O", 0.356, 0.1629, 0.7071], ["Zn", 0.185, 0.7038, 0.9346], ["B", 0.0161, 0.4743, 0.7741], ["Zn", 0.654, 0.1564, 0.819], ["O", 0.0278, 0.7391, 0.9534], ["O", 0.4949, 0.7223, 0.5344], ["B", 0.4845, 0.3562, 0.911], ["O", 0.8803, 0.8899, 0.8186], ["O", 0.4317, 0.7342, 0.6058], ["O", 0.1092, 0.5246, 0.751], ["Zn", 0.4744, 0.54, 0.529], ["O", 0.6302, 0.1195, 0.4389], ["B", 0.0948, 0.0254, 0.8881], ["O", 0.0226, 0.9905, 0.5986], ["Zn", 0.6541, 0.9009, 0.7624], ["O", 0.7988, 0.4035, 0.8656], ["O", 0.6704, 0.4867, 0.7062], ["O", 0.7589, 0.894, 0.8812], ["O", 0.7848, 0.2424, 0.789], ["O", 0.8697, 0.8876, 0.9841], ["O", 0.992, 0.06, 0.9099], ["Zn", 0.5618, 0.0573, 0.5986], ["Zn", 0.4029, 0.8338, 0.7556], ["O", 0.7177, 0.7354, 0.4665], ["O", 0.7761, 0.9997, 0.7328], ["O", 0.0986, 0.4011, 0.8967], ["O", 0.3239, 0.5032, 0.8301], ["Zn", 0.4035, 0.1226, 0.7671], ["Zn", 0.1562, 0.0221, 0.8128], ["Zn", 0.8905, 0.6919, 0.6421], ["O", 0.3225, 0.0542, 0.8131], ["O", 0.1834, 0.1189, 0.8869], ["O", 0.7171, 0.0448, 0.9585], ["Zn", 0.4804, 0.6296, 0.9101], ["B", 0.4681, 0.7902, 0.5696], ["O", 0.7946, 0.2828, 0.4658], ["O", 0.4826, 0.7676, 0.9531], ["Zn", 0.9601, 0.2004, 0.6648], ["O", 0.894, 0.5115, 0.7709], ["O", 0.6332, 0.6236, 0.9846], ["O", 0.7062, 0.7277, 0.7621], ["O", 0.3374, 0.1198, 0.5035], ["O", 0.3399, 0.4822, 0.5613], ["O", 0.0427, 0.0794, 0.7744], ["Zn", 0.3594, 0.1175, 0.8675], ["Zn", 0.6488, 0.669, 0.7035], ["O", 0.1983, 0.2244, 0.5489], ["Zn", 0.6237, 0.3718, 0.663], ["O", 0.7221, 0.3462, 0.6072], ["O", 0.4153, 0.467, 0.9195], ["O", 0.1072, 0.9229, 0.8638], ["O", 0.232, 0.7851, 0.7392], ["Zn", 0.9281, 0.9527, 0.7613], ["Zn", 0.9623, 0.231, 0.775], ["O", 0.2527, 0.9412, 0.9585], ["Zn", 0.355, 0.3225, 0.5865], ["O", 0.0157, 0.7926, 0.7509], ["O", 0.8797, 0.8808, 0.4339], ["Zn", 0.5968, 0.1129, 0.9204], ["B", 0.2426, 0.1975, 0.5099], ["O", 0.3702, 0.3736, 0.4403], ["Zn", 0.9823, 0.4597, 0.8562], ["O", 0.4584, 0.7709, 0.8112], ["Zn", 0.8491, 0.4414, 0.7063], ["O", 0.674, 0.9722, 0.8201], ["Zn", 0.3676, 0.3287, 0.6912], ["O", 0.9871, 0.4464, 0.4675], ["O", 0.2978, 0.9233, 0.6529], ["B", 0.7031, 0.3318, 0.8815], ["Zn", 0.8743, 0.6833, 0.7445], ["O", 0.8261, 0.5241, 0.9498], ["O", 0.3496, 0.3745, 0.9922], ["O", 0.95, 0.6071, 0.5945], ["O", 0.0075, 0.8069, 0.519], ["Zn", 0.0032, 0.7775, 0.846], ["O", 0.5014, 0.9784, 0.7453], ["Zn", 0.565, 0.3843, 0.7479], ["Zn", 0.0065, 0.4818, 0.9482], ["Zn", 0.5186, 0.0836, 0.6951], ["O", 0.9797, 0.3052, 0.9637], ["O", 0.6064, 0.415, 0.5469], ["O", 0.6164, 0.6771, 0.8725], ["Zn", 0.3313, 0.9414, 0.492], ["Zn", 0.3038, 0.5991, 0.604], ["O", 0.8948, 0.273, 0.7146], ["O", 0.1544, 0.6743, 0.5732], ["Zn", 0.5985, 0.838, 0.502], ["Zn", 0.0505, 0.1657, 0.5783], ["Zn", 0.378, 0.8848, 0.924], ["B", 0.9509, 0.5081, 0.5044], ["O", 0.137, 0.1938, 0.6408], ["Zn", 0.2687, 0.4322, 0.8862], ["O", 0.1855, 0.2521, 0.4737], ["Zn", 0.7046, 0.4277, 0.495], ["O", 0.5198, 0.4034, 0.616], ["O", 0.4763, 0.9187, 0.5664], ["O", 0.3872, 0.4565, 0.7319], ["O", 0.3123, 0.723, 0.8957], ["O", 0.6938, 0.2058, 0.8776], ["O", 0.4146, 0.2901, 0.8776], ["O", 0.5032, 0.2596, 0.9465], ["O", 0.6071, 0.3974, 0.8978], ["O", 0.0666, 0.3846, 0.6646], ["O", 0.1231, 0.6236, 0.4393], ["O", 0.2755, 0.3664, 0.6424], ["B", 0.6123, 0.3897, 0.5875], ["Zn", 0.2843, 0.0954, 0.6544], ["Zn", 0.7689, 0.4163, 0.8037], ["Zn", 0.2619, 0.4821, 0.7762], ["O", 0.1279, 0.1345, 0.9874], ["Zn", 0.4616, 0.8448, 0.6538], ["O", 0.9242, 0.5949, 0.6925], ["Zn", 0.056, 0.9763, 0.5079], ["O", 0.027, 0.8308, 0.6472], ["Zn", 0.0724, 0.2302, 0.9178], ["B", 0.779, 0.921, 0.8403], ["O", 0.2621, 0.7839, 0.469], ["Zn", 0.7717, 0.5989, 0.8917], ["Zn", 0.7499, 0.1765, 0.7319], ["Zn", 0.3083, 0.6986, 0.8353], ["O", 0.5883, 0.9806, 0.6531], ["Zn", 0.3669, 0.6078, 0.7003], ["Zn", 0.1023, 0.8428, 0.5796], ["O", 0.1502, 0.7347, 0.8069], ["O", 0.715, 0.1405, 0.5812], ["O", 0.0407, 0.0583, 0.4539], ["O", 0.5498, 0.5036, 0.4719], ["Zn", 0.0931, 0.5472, 0.6853], ["O", 0.9168, 0.019, 0.6632], ["O", 0.9031, 0.2321, 0.6071], ["O", 0.8351, 0.5344, 0.5132], ["O", 0.0404, 0.3814, 0.8023], ["B", 0.0437, 0.6061, 0.569], ["Zn", 0.4714, 0.3853, 0.8282], ["O", 0.4819, 0.997, 0.8925], ["B", 0.9879, 0.9499, 0.6374], ["O", 0.6026, 0.4802, 0.7998], ["Zn", 0.6, 0.6553, 0.8083], ["B", 0.1588, 0.319, 0.6487], ["O", 0.175, 0.5407, 0.9656], ["O", 0.4015, 0.1499, 0.605]]}, "definitions": "The barrier for holes is the channel's valence edge less the insulator's, and that for electrons is the insulator's conduction edge less the channel's. By our own rule, the glass's valence edge passes over one filled level for every 20 anions, which in oxides usually puts it 0.2 to 0.7 eV under the highest, and with nitrogen can put it further. Its conduction edge passes over up to as many empty levels that are spread over fewer than ten atoms.", "notes_on_the_results": {"why_null": "Most of this design's stacks have no gap, so charge can cross their interfaces and pin the line-up. The mean barriers are left null, as are those of each stack with no gap."}, "run_times": ["r²SCAN and HSE06 on the channel's crystal in our DFT code (8 atoms): 26 s on 16 vCPUs (Intel Xeon).", "melt, quench and vibrations of the glass with PET-MAD, 6 runs (147 atoms): 1,580 to 2,356 s each on 4 vCPUs (Intel Xeon).", "r²SCAN relaxation of the glass in our DFT code, 6 runs (147 atoms): 173 to 1,139 s each on 16 vCPUs (AMD EPYC, Intel Xeon).", "levels of the glass in our DFT code, once with HSE06 and twice with dielectric-dependent PBE0, 6 runs (147 atoms): 688 to 1,293 s each on 16 vCPUs (AMD EPYC, Intel Xeon).", "melt and quench of the insulator on the channel with PET-MAD, 10 runs (251 atoms): 679 to 1,970 s each on 16 vCPUs (AMD EPYC, Intel Xeon).", "r²SCAN relaxation of the stack in our DFT code, 10 runs (251 atoms): 156 to 364 s each on 16 vCPUs (AMD EPYC, Intel Xeon)."]}